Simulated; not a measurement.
{"material": "amorphous Si₆₁Y₃₉ oxynitride with 29% N", "nominal_atomic_percent": {"N": 17.74, "O": 43.44, "Si": 23.68, "Y": 15.14}, "how_its_cells_were_made": "The learned potential PET-MAD-S 1.6 cooled 6 melts of about 99 atoms (starting temperature 3400 to 4300 K) at 76 to 96 K/ps, with its pressure corrected to DFT's, to 45% of their starting temperature, and then to 300 K in a few ps. VASP, in r²SCAN+rVV10 without spin, then relaxed each glass's atoms and volume at 0 K. Springs kept the hot anions from pairing. So fast a quench leaves more disorder than a real glass has, and the composition may really crystallise or unmix.", "cell": "Number 4 of 6. One cell's values scatter about the glass's.", "atoms_in_the_cell": {"N": 17, "O": 43, "Si": 23, "Y": 15}, "structure": {"method": "A learned potential's quench, last relaxed in r²SCAN+rVV10 by our DFT code.", "cubic_cell_side_angstrom": 10.83, "positions_angstrom": {"N": [[8.15, 7.84, 2.15], [1.3, 0.94, 1.38], [9.82, 10.01, 2.12], [3.98, 8.83, 9.95], [6.42, 8.42, 4.4], [4.89, 0.33, 0.61], [9.39, 1.09, 7.69], [6.7, 8.96, 10.72], [8.6, 6.47, 7.32], [3.96, 7.37, 6.11], [4.83, 10.8, 4.36], [5.26, 8.74, 2.03], [9.46, 4.89, 4.97], [0.2, 4.0, 2.64], [0.48, 2.83, 5.24], [10.37, 10.6, 5.42], [0.11, 3.12, 10.76]], "O": [[6.92, 5.99, 3.67], [10.81, 7.02, 6.24], [6.1, 6.38, 7.47], [3.14, 2.86, 5.99], [8.92, 2.36, 5.62], [1.86, 6.79, 7.82], [8.77, 7.53, 4.88], [5.59, 9.77, 6.97], [7.09, 1.32, 10.07], [4.89, 4.97, 5.65], [2.43, 6.57, 10.29], [2.02, 9.08, 3.63], [7.32, 4.14, 6.51], [5.02, 2.25, 9.18], [9.41, 9.26, 7.74], [5.78, 2.85, 0.92], [1.34, 8.92, 9.39], [1.05, 1.14, 7.06], [3.66, 0.38, 7.0], [2.03, 0.65, 4.75], [10.49, 3.4, 7.86], [1.43, 5.25, 4.57], [7.2, 3.27, 3.97], [7.89, 10.41, 5.84], [2.9, 2.56, 3.52], [1.87, 1.45, 9.61], [4.62, 4.66, 3.01], [2.12, 8.73, 1.07], [7.48, 4.55, 9.01], [0.15, 7.54, 2.38], [9.86, 0.32, 10.66], [2.76, 3.2, 0.65], [1.8, 4.28, 8.95], [7.11, 10.68, 2.87], [3.93, 5.3, 8.19], [5.84, 1.65, 6.34], [10.36, 5.49, 9.48], [6.49, 6.31, 0.79], [2.7, 6.76, 2.84], [8.73, 4.29, 1.12], [9.55, 1.79, 1.93], [9.71, 7.88, 0.05], [1.68, 9.36, 6.55]], "Si": [[1.72, 8.0, 2.46], [0.15, 4.28, 4.31], [5.07, 9.52, 0.24], [5.04, 0.23, 6.08], [9.43, 6.36, 5.84], [10.06, 3.38, 1.43], [9.26, 10.54, 6.7], [2.07, 2.31, 4.92], [2.51, 5.76, 8.85], [9.74, 8.37, 1.63], [5.88, 9.75, 3.46], [4.6, 6.01, 6.84], [1.61, 2.18, 0.24], [10.4, 2.19, 6.68], [7.63, 7.44, 3.72], [0.17, 4.02, 9.28], [8.2, 3.74, 5.15], [2.48, 8.26, 10.39], [7.4, 5.37, 7.63], [6.64, 7.9, 1.2], [5.54, 1.71, 10.66], [1.12, 10.72, 5.89], [10.53, 0.48, 1.32]], "Y": [[8.88, 0.55, 3.95], [8.48, 5.94, 10.57], [3.03, 0.16, 2.72], [3.19, 2.29, 8.09], [10.63, 7.49, 8.42], [4.78, 6.7, 3.93], [7.21, 8.43, 6.58], [2.49, 4.5, 2.34], [0.26, 0.06, 9.0], [7.22, 2.2, 8.08], [3.59, 9.07, 7.69], [6.59, 4.4, 2.03], [1.84, 7.33, 5.35], [4.94, 3.08, 4.65], [7.78, 10.74, 0.69]]}}, "density": {"method": "The volume that VASP's r²SCAN+rVV10 gave after the learned potential's quench.", "known_error": "It was 4% from the measured density (root mean square) in 45 oxide glasses and dense films.", "g_per_cm3": 3.8}, "thermal_conductivity": {"method": "Calculated by the harmonic theory of Allen and Feldman, in r²SCAN+rVV10 without spin, by our plane-wave PAW DFT code. That relaxed the cell's atoms again at its volume, to 0.003 eV/Å, and found its force constants by perturbation theory, at 500 eV and Γ. They were interpolated to 4×4×4 wavevectors, with the long-ranged forces of the Born charges. A mode's diffusivity sums its couplings to the others by the heat flux, and we gave that sum's delta function a Gaussian's standard deviation of 1.4 meV, which is four spacings of the lower half of the modes. The modes have Bose–Einstein statistics, and the structure is frozen at every temperature. Anharmonicity, the long free paths of sound waves, any electrons' heat and a film's interfaces are left out.", "known_error": "It usually reads low, and it failed its check on films. For about 55 bulk oxide glasses at room temperature, it gave a median 0.8 of the measured value, and 0.65 to 1.1 for eight in ten. About a quarter of those were measured as diffusivities, which we multiplied by our own heat capacities. For 19 oxide and nitride films the median was 0.8 too, but that range was 0.5 to 1.6, and it predicted the changes between one laboratory's films no better than assuming none. In–Zn and In–Ga–Zn oxides read 0.45 to 0.75, and no oxide of Hf or Zr could be checked. Other temperatures are nearly unchecked, and the cold values can be much lower still, as Si₃N₄'s was at 100 K.", "at_300_k_w_per_m_k": 0.775, "along_x_y_and_z_at_300_k_w_per_m_k": [0.81, 0.755, 0.761], "by_temperature_w_per_m_k": {"100 K": 0.394, "150 K": 0.541, "200 K": 0.644, "250 K": 0.719, "300 K": 0.775, "400 K": 0.851, "500 K": 0.898, "600 K": 0.928}}, "dielectric_response": {"method": "Perturbation theory in r²SCAN+rVV10 by our DFT code, on a shifted 2×2×2 mesh, with the ions' part from the harmonic modes at Γ. One soft mode can dominate that part in a cell.", "known_error": "These weren't themselves checked against measurements. In 356 oxide cells both constants were a median 2% above those of a method in VASP, whose static constant erred by about 25% against measured oxides. That one was 1.6 to 1.8 times too high for five of nine films with much La or Zr, and only 0.4 to 0.6 of the four highest measured constants, those of Nb₂O₅, SrTa₂O₆, LaLuO₃ and a bismuth borate.", "electronic_dielectric_constant": 3.44, "static_dielectric_constant": 10.6, "mean_born_charges_e": {"N": -2.34, "O": -2.06, "Si": 3.15, "Y": 3.73}}, "run_times": ["r²SCAN+rVV10 relaxation, perturbation theory with a field and Allen–Feldman sums in our DFT code (98 atoms): 464 s on 16 vCPUs (AMD EPYC)."]}